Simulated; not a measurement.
{"formula": "NaUBrCl4", "space_group": "C2/m", "property": "electric field gradients and quadrupole couplings", "method": {"name": "r²SCAN+U (U = 1 eV on uranium)", "program": "dft", "known_error": "In our tests on 74 crystals, none a known magnet or with a U, 83 quadrupole couplings lay typically 10% from the measured ones, but small ones can be far off, and in four salts with nearly degenerate d orbitals Fe's Mössbauer splittings were mostly 1.6 to 3 times too large."}, "notes": ["The gradients are for atoms at rest. Vzz is the tensor's principal value of largest size. A coupling is the size of eQVzz/h, for the isotope's tabulated quadrupole moment Q (Stone, IAEA, INDC(NDS)-0833, 2021). A site's number counts its element's sites in the structure's order.", "Spin–orbit coupling is left out, which can move the gradients at and beside U. In our tests it moved some heavy elements' by next to nothing, and Bi's in Bi₂Se₃ by over half.", "The gradients are those of the magnetic state, whose order, uneven filling of the orbitals or slight distortion can give a site a gradient or an asymmetry that the structure's symmetry forbids. Where it makes a site's atoms differ, the largest is given. An NQR line leaves out the hyperfine field of that order, which would split it.", "The remaining notes are on the crystal's structure and ground state.", "The ground state's moments on uranium are the spins alone, without the orbital moments that spin–orbit coupling brings. The real moments on uranium, and their order, may be quite different, or they may vanish.", "In our tests on UO₂, CeO₂ and CeF₃, the gap in r²SCAN+U was about 1 to 3 eV too narrow (against the measured gaps in Chen and Kaltsoyannis, J. Phys. Chem. C 126, 11426, 2022; Lukens et al., Chemical Science, 2023; and Itoh et al., Journal of Luminescence, 2009).", "With spin–orbit coupling a gap in r²SCAN+U is usually too narrow, so it needn't be nearer the real one than the gap without.", "r²SCAN+U can choose the wrong magnetic order, or give one to a crystal that really has none."], "caution": "Some of these results are doubtful; see the notes after them.", "structure": {"cell": {"a": 12.186, "b": 8.989, "c": 9.944, "beta": 111.1}, "sites": [["Na", "4i", 0.1141, 0, 0.3865], ["U", "4i", 0.3603, 0, 0.7885], ["Br", "4i", 0.3821, 0, 0.0863], ["Cl", "4i", 0.1266, 0, 0.6749], ["Cl", "4i", 0.3588, 0, 0.5292], ["Cl", "8j", 0.1321, 0.2134, 0.1996]], "relaxed_in": "r²SCAN+U (U = 1 eV on uranium)", "starting_structure": "a calculated one from the Alexandria database"}, "values": {"sites": {"Na": {"Vzz_1e21_V_per_m2": 0.49, "asymmetry": 0.39, "isotope": "23Na", "quadrupole_coupling_size_MHz": 1.24, "highest_NQR_line_MHz": 0.633}, "U": {"Vzz_1e21_V_per_m2": null}, "Br": {"Vzz_1e21_V_per_m2": -14.0, "asymmetry": 0.29, "isotope": "79Br", "quadrupole_coupling_size_MHz": 104, "highest_NQR_line_MHz": 52.8}, "Cl1": {"Vzz_1e21_V_per_m2": 5.25, "asymmetry": 0.58, "Vzz_axis": "along its bonds to Na and U", "isotope": "35Cl", "quadrupole_coupling_size_MHz": 10.4, "highest_NQR_line_MHz": 5.47}, "Cl2": {"Vzz_1e21_V_per_m2": 3.13, "asymmetry": 0.93, "Vzz_axis": "towards a neighbouring U", "isotope": "35Cl", "quadrupole_coupling_size_MHz": 6.19, "highest_NQR_line_MHz": 3.51}, "Cl3": {"Vzz_1e21_V_per_m2": 4.37, "asymmetry": 0.14, "Vzz_axis": "towards a neighbouring U", "isotope": "35Cl", "quadrupole_coupling_size_MHz": 8.64, "highest_NQR_line_MHz": 4.33}}}, "ground_state": {"method": "r²SCAN+U", "program": "dft", "energy_above_hull_meV_per_atom": 40, "magnetic_order": "ferromagnetic", "kind_of_order_is_decided_in_this_method": false}, "notes_on_the_results": {"notes": ["In 10²¹ V/m², Vzz comes out as +15.0 (asymmetry 0.78) at U. That isn't given as a value, since the f shell may be partly filled, and this calculation can't be relied on for which of its orbitals are filled.", "By Löwdin's projections, Cl1's p orbital along the axis of Vzz holds 1.76 electrons, and the two across it 1.88 each on average; Cl2's p orbital along the axis of Vzz holds 1.73 electrons, and the two across it 1.83 each on average; Cl3's p orbital along the axis of Vzz holds 1.73 electrons, and the two across it 1.84 each on average. These counts move charge from anions to cations, so they compare only between sites with like neighbours, and to about 0.03 electron. In our tests an imbalance of under 0.2 electron followed the gradient poorly.", "Where the asymmetry is near 1, Vzz's sign and axis say little.", "The remaining notes are on the crystal's structure and ground state.", "The magnetic order is undecided, since the lowest states are too close to rank with confidence.", "The electrons with a U may settle in several states, and this is the lowest that a search found in this cell."]}, "run_times": {"this_property": ["r²SCAN+U single point with electric field gradients (14 atoms, 72 k-points, spin-polarised): 68 s on 16 vCPUs (Intel Xeon).", "r²SCAN+U single point (14 atoms, 72 k-points, spin-polarised): 83 s on 16 vCPUs (Intel Xeon).", "Together these used 40 vCPU-minutes."]}}